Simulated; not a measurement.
{"formula": "KMgScCl6", "space_group": "P-31c", "property": "relaxed structure and formation energy", "method": {"name": "r²SCAN+rVV10", "program": "dft"}, "notes": ["A learned potential took the relaxation's first steps, and DFT finished it. No distortion of lower symmetry was looked for, except any that an order of spins or orbitals brings, so the crystal may be unstable against one.", "The hull is built from a list of measured and predicted phases of these elements, in the same method. Most of those were relaxed by a learned potential and then loosely by DFT, which in a few left the potential's cell as it was.", "In our tests the cohesive energies of 22 transition metals missed by 0.4 eV per atom on average, and a compound carries its elements' errors in proportion.", "The formation energy is relative to bcc K, hcp Mg, hcp Sc (ferromagnetic in r²SCAN+rVV10, unlike the real metal; the moments lower that metal by about 40 meV per Sc atom) and Cl₂ molecules.", "Our list of phases has no other structure of this formula, so none was compared.", "The gap of a halide in r²SCAN+rVV10 is typically 25 to 35% too narrow, by our tests."], "structure": {"cell": {"a": 6.478, "c": 13.387}, "sites": [["K", "2b", 0, 0, 0], ["Mg", "2c", "1/3", "2/3", 0.25], ["Sc", "2d", "2/3", "1/3", 0.25], ["Cl", "12i", 0.0008, 0.3717, 0.6435]], "relaxed_in": "r²SCAN+rVV10", "before_relaxation": {"source": "a calculated one from the Alexandria database", "space_group": "P-31c", "cell": {"a": 6.566, "c": 13.948}, "sites": [["K", "2b", 0, 0, 0], ["Mg", "2c", "1/3", "2/3", 0.25], ["Sc", "2d", "2/3", "1/3", 0.25], ["Cl", "12i", 0.0019, 0.3746, 0.647]]}}, "values": {"formation_energy_eV_per_atom": -2.391, "energy_above_hull_meV_per_atom": 0, "cohesive_energy_eV_per_atom": 4.04, "band_gap_eV": 4.59, "gap_is_direct": false, "least_direct_gap_eV": 4.63, "density_g_per_cm3": 2.19, "volume_Å3_per_atom": 27.03, "magnetic_order": "none", "dimensions_of_bonding": 3, "is_polar": false, "nearest_neighbours_Å": {"Sc–Cl": 2.49, "Mg–Cl": 2.5, "K–Cl": 3.08}, "neighbours": {"K": "6 Cl at 3.08 Å [KCl₆ octahedron, angles 85 to 95°]", "Mg": "6 Cl at 2.50 Å [MgCl₆ octahedron, angles 83 to 97°]", "Sc": "6 Cl at 2.49 Å [ScCl₆ octahedron, angles 83 to 97°]", "Cl": "1 Sc at 2.49 Å, 1 Mg at 2.50 Å and 1 K at 3.08 Å"}, "shortest_distances_of_other_pairs_Å": {"Mg–Sc": 3.74}, "lowest_mixture_of_other_formulas": [{"formula": "K3ScCl6", "space_group": "P2_1/c", "share_of_atoms": 0.37, "formation_energy_eV_per_atom": -2.438, "structure_is_from": "the Materials Project"}, {"formula": "MgCl2", "space_group": "R-3m", "share_of_atoms": 0.333, "formation_energy_eV_per_atom": -2.229, "structure_is_from": "the Materials Project"}, {"formula": "ScCl3", "space_group": "R-3", "share_of_atoms": 0.296, "formation_energy_eV_per_atom": -2.51, "structure_is_from": "the Materials Project"}], "energy_above_that_mixture_meV_per_atom": -2}, "notes_on_the_results": {"notes": ["Through its 6 Cl, Mg shares edges with 3 Sc. Through its 6 Cl, Sc shares edges with 3 Mg. That count leaves out K.", "The relaxed crystal is itself among the listed phases, one from Alexandria.", "No moments survive from a start with parallel spins.", "The band gap is indirect, from M to Γ. The least direct gap lies at M."], "on_the_method": {"known_error": "On compounds with a large volume per atom in our tests, it missed measured formation enthalpies by 0.06 eV per atom and volumes by 1.7% on average. Its competing phases and elements may have used any of our builds. Put on one zero, their energies agreed within 0.13 meV per atom in nine of ten, but about one magnetic run in fifty ended in another state."}}, "run_times": {"relaxation_and_ground_state": ["The learned potential PET-MAD, first guess at the structure, which DFT may not use (18 atoms): 11 s on 4 vCPUs (Intel Xeon).", "r²SCAN+rVV10 single point (18 atoms, 32 k-points, spin-polarised): 17 s on 4 vCPUs (AMD EPYC).", "r²SCAN+rVV10 single point (18 atoms, 108 k-points): 6 s on 16 vCPUs (AMD EPYC).", "r²SCAN+rVV10 relaxation (18 atoms, 32 k-points, 6 steps): 13 s on 16 vCPUs (Intel Xeon).", "r²SCAN+rVV10 single point with band energies, 3 runs (18 atoms, 32 k-points): from 10 s (bands at 12 k-points) to 16 s (bands at 38 k-points) on 16 vCPUs, summing to 39 s.", "Together these used 17 vCPU-minutes."]}}